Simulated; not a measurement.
{"series": "Reduction of M(VI) with 4 × fluoride, at a net charge of −2, to M(V), with no proton", "what_changes": "the element M", "about": "These values are gathered from the members' own records, and the series may have further members that aren't given here. A pair of members is compared in the methods that have both. The methods disagree on it if two put it in opposite orders, each by more than any stated margin, and it's otherwise too close to tell if one is within that margin. Signs are counted likewise. A percentage is null where the mean size is within the margin. Agreement between methods doesn't show that they're right.", "quantities": [{"quantity": "standard potential against the hydrogen electrode, in V, with 12 outer waters", "methods_and_checks": ["Single points in def2-TZVPD and SMD water, with any CCSD(T) in a local approximation (DLPNO) and near its basis limit, on B3LYP-D4's structures and vibrations of the lowest forms that a learned potential proposed, at 25 °C. Any CCSD(T) has ωB97M-V's outer waters. All methods share their arrangements, which scatter by about 6 kJ/mol a solute, so small differences between members may be chance. Against 76 potentials that were measured, or follow from measured constants, ωB97M-V's values with 12 outer waters were 0.20 V off on average (34% of their mean size), with a mean error of +0.12. The other methods' average misses were: PBE0-D3(BJ) 0.19, r²SCAN-D4 0.31, CCSD(T) 0.08 (on 12). Between like-charged cases that differ only in the ion or the ligand, the 104 changes were off by 35% of their measured mean size, and 96% of the 83 of 0.2 V or more had the right sign. Within one oxidation state, the 46 changes were off by 14% of their measured mean size, and 100% of the 35 of 0.2 V or more had the right sign. The check of ωB97M-V, whose marks were 0.3 V, 50% and 85%, was passed."], "members": [{"member": "Mo", "note": "[MoO₂F₄]²⁻ + e⁻ ⇌ [MoO₂F₄]³⁻.", "ωB97M-V": -0.41, "PBE0-D3(BJ)": -0.42, "r²SCAN-D4": -0.71}, {"member": "W", "note": "[WO₂F₄]²⁻ + e⁻ ⇌ [WO₂F₄]³⁻.", "ωB97M-V": -1.23, "PBE0-D3(BJ)": -1.28, "r²SCAN-D4": -1.47}], "agreement": {"margin": 0.05, "all methods": {"on_each_member's_sign": {"agree": 2, "disagree": 0}, "on_each_pair's_order": {"agree": 1, "disagree": 0}}, "PBE0-D3(BJ) against ωB97M-V": {"on_each_member's_sign": {"agree": 2, "disagree": 0}, "on_each_pair's_order": {"agree": 1, "disagree": 0}, "mean_difference": -0.03, "mean_absolute_difference_as_percent_of_the_mean_size": 3.7, "mean_absolute_difference_in_changes_between_members_as_percent_of_their_mean_size": 4.9}, "r²SCAN-D4 against ωB97M-V": {"on_each_member's_sign": {"agree": 2, "disagree": 0}, "on_each_pair's_order": {"agree": 1, "disagree": 0}, "mean_difference": -0.27, "mean_absolute_difference_as_percent_of_the_mean_size": 32.9, "mean_absolute_difference_in_changes_between_members_as_percent_of_their_mean_size": 7.3}}}, {"quantity": "standard potential against the hydrogen electrode, in V, with no outer waters", "methods_and_checks": ["Single points in def2-TZVPD and SMD water, with any CCSD(T) in a local approximation (DLPNO) and near its basis limit, on B3LYP-D4's structures and vibrations of the lowest forms that a learned potential proposed, at 25 °C. Each species' form was chosen by ωB97M-V, allowing for outer waters, and so needn't be its lowest without them, or in another method. Against 76 potentials that were measured, or follow from measured constants, ωB97M-V's values with no outer waters were 0.47 V off on average (83% of their mean size), with a mean error of +0.43. The other methods' average misses were: PBE0-D3(BJ) 0.36, r²SCAN-D4 0.27, LC-ωPBE-D3(BJ) 0.44, CCSD(T) 0.29 (on 12). Between like-charged cases that differ only in the ion or the ligand, the 104 changes were off by 29% of their measured mean size, and 99% of the 83 of 0.2 V or more had the right sign. Within one oxidation state, the 46 changes were off by 18% of their measured mean size, and 100% of the 35 of 0.2 V or more had the right sign. The check of ωB97M-V, whose marks were 0.3 V, 50% and 85%, was missed."], "members": [{"member": "Mo", "note": "[MoO₂F₄]²⁻ + e⁻ ⇌ [MoO₂F₄]³⁻.", "ωB97M-V": -0.97, "PBE0-D3(BJ)": -1.28, "r²SCAN-D4": -1.58, "LC-ωPBE-D3(BJ)": -1.09}, {"member": "W", "note": "[WO₂F₄]²⁻ + e⁻ ⇌ [WO₂F₄]³⁻.", "ωB97M-V": -1.89, "PBE0-D3(BJ)": -2.16, "r²SCAN-D4": -2.37, "LC-ωPBE-D3(BJ)": -2.01}], "agreement": {"margin": 0.05, "all methods": {"on_each_member's_sign": {"agree": 2, "disagree": 0}, "on_each_pair's_order": {"agree": 1, "disagree": 0}}, "PBE0-D3(BJ) against ωB97M-V": {"on_each_member's_sign": {"agree": 2, "disagree": 0}, "on_each_pair's_order": {"agree": 1, "disagree": 0}, "mean_difference": -0.29, "mean_absolute_difference_as_percent_of_the_mean_size": 20.3, "mean_absolute_difference_in_changes_between_members_as_percent_of_their_mean_size": 4.3}, "r²SCAN-D4 against ωB97M-V": {"on_each_member's_sign": {"agree": 2, "disagree": 0}, "on_each_pair's_order": {"agree": 1, "disagree": 0}, "mean_difference": -0.545, "mean_absolute_difference_as_percent_of_the_mean_size": 38.1, "mean_absolute_difference_in_changes_between_members_as_percent_of_their_mean_size": 14.1}, "LC-ωPBE-D3(BJ) against ωB97M-V": {"on_each_member's_sign": {"agree": 2, "disagree": 0}, "on_each_pair's_order": {"agree": 1, "disagree": 0}, "mean_difference": -0.12, "mean_absolute_difference_as_percent_of_the_mean_size": 8.4, "mean_absolute_difference_in_changes_between_members_as_percent_of_their_mean_size": 0.0}}}]}